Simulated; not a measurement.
{"formula": "La3CrTi3O12", "space_group": "P1", "property": "orbital make-up of the electronic states", "method": {"name": "r²SCAN+U (U = 1 eV on Cr and 1.4 eV on Ti), with Löwdin's projections of the states", "program": "our DFT code", "known_error": "In our tests on eleven compounds of Cr to Ni, VASP's U, which acts on other orbitals than our DFT code's, gave the d states 1 to 9 points more of the valence edge, in one made the lowest empty state another band's, and moved the d states' centre up by up to 0.4 eV and the anion's p down by up to 0.6 in the five where those were compared, while another choice of orbitals often changes a share by 10 to 60% of itself."}, "notes": ["Our DFT code projects the states on free atoms' orbitals, made orthogonal by Löwdin's method, and our own script averages over energy, so counts and shares are approximate.", "A shell's centre is the mean energy of the middle 80% of its filled states, over all its element's atoms, and its marks are the means around their 10% and 90% points. Its count includes its share of the bonds, so a formally empty shell has one too.", "What a shell has below the lowest energy that is counted, as in the 2s bands of N, O and F, is left out, so its count can be short.", "Energies are from the valence-band top, and states are counted down to −12 eV. A shell may have gaps between its marks, so its centre is a mean and needn't be a level. Weight in a distant band can pull a mark far out, and the centre too.", "The U lowers the filled states of the shell that it acts on and raises the empty ones, so these figures depend on its size.", "The shares of the highest filled and the lowest empty state are means over any states that are degenerate with them. Those within 0.3 eV can differ, since a flatter band nearby can outweigh that state.", "The rest of the states lies in shells that aren't named, such as most elements' outer s, or in no orbital, as between the atoms. Most metals' empty p shells aren't projected on, so their neighbours' counts and shares take in part of that weight.", "The d shell of La is wide enough to take in part of the neighbours' states, so its weight in the filled states can be too high.", "The f shell of La is empty in the free atom, so its count is mixed in from other states, and its weight in the filled states depends much on the projection.", "r²SCAN puts the empty f levels of La too low, so their share of the lowest empty states can be too high.", "The remaining notes are on the crystal's structure and ground state.", "In our tests on oxides, the gap in r²SCAN with a U missed measured ones by 0.5 eV on average, and was about as often too wide as too narrow.", "r²SCAN+U can choose the wrong magnetic order, or give one to a crystal that really has none."], "structure": {"cell": {"a": 5.502, "b": 5.474, "c": 7.769, "alpha": 90, "beta": 89.83, "gamma": 89.94}, "sites": [["La", "1a", 0, 0, 0], ["La", "1a", 0.0052, 0.9976, 0.5116], ["La", "1a", 0.4977, 0.4998, 0.9899], ["Cr", "1a", 0.9957, 0.4991, 0.7484], ["Ti", "1a", 0.4949, 0.9996, 0.7419], ["Ti", "1a", 0.4971, 0.9995, 0.2584], ["Ti", "1a", 0.9939, 0.4992, 0.2667], ["O", "1a", 0.0569, 0.4964, 0.0001], ["O", "1a", 0.2234, 0.2322, 0.2702], ["O", "1a", 0.2366, 0.2357, 0.7311], ["O", "1a", 0.2265, 0.7627, 0.2674], ["O", "1a", 0.2374, 0.7619, 0.7335], ["O", "1a", 0.4422, 1.0016, 0.0007], ["O", "1a", 0.5563, 0.9977, 0.4979], ["O", "1a", 0.739, 0.2475, 0.2095], ["O", "1a", 0.7485, 0.2419, 0.7867], ["O", "1a", 0.7409, 0.7526, 0.2082], ["O", "1a", 0.7489, 0.7568, 0.7884], ["O", "1a", 0.9465, 0.5023, 0.4976]], "relaxed_in": "r²SCAN+U (U = 1 eV on Cr and 1.4 eV on Ti)", "starting_structure": "a calculated one from the Materials Project"}, "values": {"filled_shells": {"La 5d": {"electrons_per_atom": 1.1, "centre_eV": -3.46, "lower_mark_eV": -4.9, "upper_mark_eV": -1.6}, "La 4f": {"electrons_per_atom": 0.2, "centre_eV": -2.43, "lower_mark_eV": -4.3, "upper_mark_eV": -1.1}, "Cr 3d": {"electrons_per_atom": 4.0, "centre_eV": -2.09, "lower_mark_eV": -4.6, "upper_mark_eV": 0.0}, "Ti 3d": {"electrons_per_atom": 1.9, "centre_eV": -3.97, "lower_mark_eV": -5.1, "upper_mark_eV": -2.1}, "O 2p": {"electrons_per_atom": 4.9, "centre_eV": -2.96, "lower_mark_eV": -4.8, "upper_mark_eV": -1.3}}, "shares_within_0.3_eV_of_the_valence_band_top_percent": {"Cr 3d": 57, "O 2p": 33, "Ti 3d": 4, "La 5d": 2, "La 4f": 1, "the rest": 3}, "shares_within_0.3_eV_of_the_conduction_band_bottom_percent": {"Ti 3d": 88, "O 2p": 6, "La 4f": 3, "La 5d": 2, "Cr 3d": 1, "the rest": 1}, "shares_of_the_highest_filled_state_percent": {"Cr 3d": 54, "O 2p": 38, "La 5d": 3, "Ti 3d": 2, "La 4f": 1, "the rest": 2}, "shares_of_the_lowest_empty_state_percent": {"Ti 3d": 91, "O 2p": 4, "La 4f": 2, "La 5d": 2, "the rest": 1}}, "ground_state": {"method": "r²SCAN+U", "program": "our DFT code", "energy_above_hull_meV_per_atom": 38, "magnetic_order": "antiferromagnetic"}, "notes_on_the_results": {"notes": ["The remaining notes are on the crystal's structure and ground state.", "The crystal's structure is within 0.1 Å of space group Pm."]}, "run_times": {"this_property": ["Our DFT code, r²SCAN+U single point with density of states (38 atoms, 4×4×4 k-mesh, 448-point k-mesh for the density of states, spin-polarised): 16 min on 16 vCPUs (AMD EPYC)."]}}